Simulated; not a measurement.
{"formula": "TbCo6Ge6", "space_group": "P6/mmm", "property": "magnetic ground state among collinear orders", "method": {"name": "r²SCAN", "program": "our DFT code", "known_error": "On metals of V to Ni other than oxides and halides in our tests, it told rightly whether a magnet has a net moment or is an antiferromagnet in 82 of 96, made strong magnets' net moments 14% too large on average, and gave moments to 13 of 22 that have no magnetic order. Its competing phases and elements may have used one too. Put on one zero, their energies agreed within 0.13 meV per atom in nine of ten, but about one magnetic run in fifty ended in another state."}, "notes": ["The moments are spins alone, and a site's is that within a sphere whose radius is about 0.4 of its atom's shortest bond.", "A real form can lie above another if it is made at high pressure or temperature. DFT can also misrank two forms, as r²SCAN puts rutile above anatase, and hcp Co above bcc.", "Tb is calculated as trivalent, with its 4f electrons held in the core, so their moment and levels are left out. Its PAW file is pslibrary's, regenerated with an added f projector that was set by agreement with VASP.", "r²SCAN puts the magnetic metals Cr, Fe and Co too low in energy beside many of their compounds, so one that has been made can seem unstable, most of all where that element is among its competing phases.", "r²SCAN can give a metal moments that are too large, or that the real one lacks, and can choose the wrong order."], "caution": "Some of these results are doubtful; see the notes after them.", "values": {"magnetic_order_without_4f_moments": "antiferromagnetic", "kind_of_order_is_decided_in_this_method": true, "net_moment_without_4f_moments_μB_per_formula_unit": 0.0, "site_moments_without_4f_moments_μB": {"Co": [0.87, -0.87, 0.59, -0.59]}, "list_of_orders": [{"order": "the ground state's order (spins opposed in 2/3 of the Co–Co pairs at 2.55 Å, all at 3.91 Å, all at 3.95 Å and 2/3 at 4.41 Å)", "energy_meV_per_magnetic_atom": -41}, {"order": "spins opposed in all of the Co–Co pairs at 2.55 Å, all at 3.91 Å, all at 3.95 Å and all at 4.41 Å (0.9 μB on only 2/3 of the Co)", "energy_meV_per_magnetic_atom": -38}, {"order": "spins opposed in 2/3 of the Co–Co pairs at 2.55 Å, all at 3.91 Å, none at 3.95 Å and 1/3 at 4.41 Å (0.5 μB on Co)", "energy_meV_per_magnetic_atom": -27}, {"order": "no moments", "energy_meV_per_magnetic_atom": -25}, {"order": "parallel spins (1.2 μB on Co)", "energy_meV_per_magnetic_atom": 0}]}, "structure": {"cell": {"a": 5.074, "c": 7.79}, "sites": [["Tb", "1a", 0, 0, 0], ["Co", "6i", 0.5, 0, 0.2513], ["Ge", "2c", "1/3", "2/3", 0], ["Ge", "2d", "1/3", "2/3", 0.5], ["Ge", "2e", 0, 0, 0.3458]], "relaxed_in": "r²SCAN", "starting_structure": "a calculated one from the Materials Project"}, "ground_state": {"method": "r²SCAN", "program": "our DFT code", "energy_above_hull_meV_per_atom": 85}, "notes_on_the_results": {"notes": ["By their coarse meshes of k-points, the list's energies can be several meV off.", "Another structure of this formula, one built by analogy with a form of TbFe₆Ge₆, in space group Cmc2_1, lies 6 meV per atom below the crystal.", "Spins are opposed in 2/3 of the Co–Co pairs at 2.54 Å. The spins form alternating (101) layers, 1.9 Å apart.", "This is the lowest state found from 14 collinear starts. The list's distances and energies, per Co, are from rougher runs with fewer k-points, on the structure relaxed from parallel spins. With the two compared states relaxed and with the full k-points, this state lies 46 meV per Co below parallel spins. The list leaves out further states, from −21 up.", "By our own fit to the orders' energies, the couplings compete. So a non-collinear order, which this search leaves out, may be lower."]}}